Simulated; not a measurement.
{"formula": "W2Co", "space_group": "I4/mcm", "property": "optical response and colour of a metal", "method": {"name": "r²SCAN", "program": "dft", "known_error": "In our tests on 21 metals, its reflectance near 633 nm missed the measured one by 4 percentage points in the median, but by 19 to 28 in copper, TiN and AuAl₂, and in an earlier test by 38 in VN."}, "notes": ["The spectrum is that of independent particles, without local fields or spin–orbit coupling. The free electrons' damping isn't calculated, but taken as 0.1 eV. The transitions between bands are smeared by 0.1 eV, and their lifetimes, which would smooth peaks and dips, are left out.", "A reflectance is a flat surface's at normal incidence, and the colour is that of its mirror reflection in daylight. They and ε are means over polarisations. The film is free-standing and has that mean ε, and the sunlight is AM1.5G. The sphere is far smaller than the wavelength, and a value for a range is a mean over photon energy.", "These are the figures of the magnetic order that is given, and can change much with that order. The plasma energy and colour can be far off if the moments are false.", "The lowest plasmon is taken as the first energy at which ε₁ rises through zero with an ε₂ under 2, or under 5 if that zero is sharp. The strongest peak of energy loss can lie far higher. Over 8 eV ε₁ often grazes zero, so the plasmon can be many eV wide, and another zero could have counted. Its energy hasn't been tested against measurement.", "The remaining notes are on the crystal's structure and ground state.", "r²SCAN puts the magnetic metals Cr, Fe and Co too low in energy beside many of their compounds, so one that has been made can seem unstable, most of all where that element is among its competing phases."], "caution": "The crystal's structure or ground state is in some doubt; see the notes after the results.", "values": {"unscreened_plasma_energy_of_free_electrons_eV": 3.3, "least_unscreened_plasma_energy_over_polarisations_eV": 3.0, "polarisation_of_plasmon_and_onset": "along c", "lowest_plasmon_eV": 22.1, "interband_onset_eV": null, "reflectance_percent": {"450 nm": 55, "550 nm": 57, "633 nm": 58, "650 nm": 58}, "permittivity_at_633_nm": {"ε1": 11, "ε2": 32}, "interband_ε2": {"0.5 eV": 59, "0.75 eV": 45, "1 eV": 37, "1.25 eV": 30, "1.5 eV": 31, "2 eV": 32, "3 eV": 25, "5 eV": 16}, "colour_CIELAB": {"L*": 80, "a*": 1, "b*": 2, "C*": 2}, "sunlight_absorbed_by_an_opaque_piece_percent": 41, "daylight_through_a_10_nm_film_percent": 14, "width_of_hyperbolic_range_eV": 0.0, "absorption_of_a_small_sphere_in_water_um2_per_um3": {"400 to 700 nm": 8.5, "700 to 1350 nm": 3.3}, "mean_interband_ε2_from_800_to_2500_nm": 39}, "structure": {"cell": {"a": 5.937, "c": 4.753}, "sites": [["W", "8h", 0.1599, 0.6599, 0], ["Co", "4a", 0, 0, 0.25]], "relaxed_in": "r²SCAN", "starting_structure": "a calculated one from the Open Quantum Materials Database"}, "ground_state": {"method": "r²SCAN", "program": "dft", "energy_above_hull_meV_per_atom": 113, "magnetic_order": "antiferromagnetic", "kind_of_order_is_decided_in_this_method": false}, "notes_on_the_results": {"notes": ["The free electrons' plasma energy is 3.30 eV (3.0 across c and 3.8 along c). The plasmon is given for light polarised along c, where the crystal conducts best. That polarisation's ε₁ first rises through zero at 0.99 eV, but with an ε₂ of 44 that is too damped to count as a plasmon. The lowest zero that is sharp, or has little loss, is the plasmon at 22.10 eV.", "For light polarised along c, the ε₂ of the transitions between bands is already over 1 at 0.3 eV, the lowest energy that is looked at, so no onset is given. A clear window, in which it stays under 1 just above the plasmon, is looked for only where the plasmon lies under 5 eV.", "The absorption of a small sphere of it in water has no strong, clear peak between 0.5 and 5 eV, but rises to 32 μm² per μm³ by 5 eV. The sphere's plasmon needs ε₁ near −3.5 and a small ε₂.", "From 0.50 eV to 0.98 eV, ε₁ is negative for one polarisation and positive for another, and that is the widest of several such stretches. But to count as hyperbolic it has to be larger in size than ε₂ in both, and no such range is 0.05 eV wide. Within that stretch it comes nearest at 0.82 eV, where ε is 12 + 43i across c and −12 + 44i along c.", "The remaining notes are on the crystal's structure and ground state.", "The magnetic order is undecided, since the lowest states are too close to rank with confidence. DFT often gives a metal weak moments that the real one lacks, so this one's may not be real."]}, "run_times": {"this_property": ["r²SCAN single point with independent-particle optics (12 atoms, 648 k-points, 324-point k-mesh for the optics, 205 bands, k·p interpolation between the k-points, spin-polarised): 98 s on 16 vCPUs (AMD EPYC)."]}}